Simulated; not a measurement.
{"formula": "AgZnGa2", "space_group": "C2/c", "property": "plasma frequency and Fermi velocity", "method": {"name": "r²SCAN", "program": "The DFT code and BoltzTraP2 26.3.1", "known_error": "In our tests on 28 metals, its plasma frequencies missed the measured ones by 13% in the median and were mostly too high, most of all in the magnets Fe and FeSn, at 1.7 and 2.6 times the measured."}, "notes": ["BoltzTraP2 interpolated the bands from 3555 irreducible k-points. The sums over the Fermi surface are at 300 K, without spin–orbit coupling. The plasma frequency is Drude's, unscreened. All electrons are taken to have one mean free path λ, which isn't calculated. Correlations that make electrons heavier are left out."], "caution": "The crystal's structure or ground state is in some doubt; see the notes after the results.", "structure": {"cell": {"a": 9.222, "b": 6.751, "c": 4.696, "beta": 112.55}, "sites": [["Ag", "4e", 0, 0.1645, 0.25], ["Zn", "4e", 0, 0.5987, 0.25], ["Ga", "8f", 0.2375, 0.1125, 0.7778]], "relaxed_in": "r²SCAN", "starting_structure": "a calculated one from the Alexandria database"}, "values": {"plasma_frequency_eV": 6.84, "rms_fermi_velocity_1e5_m_per_s": 10.7, "resistivity_times_mean_free_path_1e-16_ohm_m2": 12.1, "lowest_plasma_frequency_eV": 6.11, "highest_plasma_frequency_eV": 7.51, "resistivity_times_mean_free_path_along_best_axis_1e-16_ohm_m2": 10.8, "resistivity_times_mean_free_path_along_worst_axis_1e-16_ohm_m2": 14.4}, "ground_state": {"method": "r²SCAN", "program": "dft", "energy_above_hull_meV_per_atom": 85, "magnetic_order": "none"}, "notes_on_the_results": {"notes": ["The plasma frequency is 7.51 eV at 19° from a, 6.83 along b and 6.11 at 19° from the normal to the ab plane, with a root mean square of 6.84. On their own k-mesh, these sums have 0.27 states per eV and atom at the Fermi level.", "The resistivity times λ is 10.8 × 10⁻¹⁶ Ω m² at 2° from [10−1], 11.5 along b and 14.4 at 24° from the normal to the ab plane, with a harmonic mean of 12.1.", "The remaining notes are on the crystal's structure and ground state.", "The crystal's relaxation moved far from the starting structure."]}, "run_times": {"this_property": ["r²SCAN single point with band energies, 8 runs (8 atoms, 336 k-points): from 8 s (bands at 172 k-points) to 47 s (bands at 1,777 k-points) on 16 vCPUs, summing to 2.8 min.", "BoltzTraP2, band interpolation and Boltzmann transport, 3 runs (8 atoms, 6 bands): from 11 s (468 irreducible k-points) to 16 s (1,208 irreducible k-points) on 4 vCPUs (Intel Xeon), summing to 39 s.", "BoltzTraP2, band interpolation and Boltzmann transport (8 atoms, 6 bands, 3,555 irreducible k-points): 33 s on 32 vCPUs (Intel Xeon).", "Together these used 65 vCPU-minutes."]}}